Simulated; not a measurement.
{"material": "amorphous Sn₅₇Zn₂₆Ge₁₇ oxide", "family": "amorphous oxide semiconductors", "design": {"base": "Sn", "second": "Ge", "second_percent": 17, "third": "Zn", "third_percent": 26, "fourth": null, "fourth_percent": 0}, "nominal_atomic_percent": {"Ge": 6.2, "O": 63.5, "Sn": 20.8, "Zn": 9.49}, "method": "One cell of this glass, which learned potentials quenched from the melt and DFT then relaxed. One cell's values scatter about the glass's. Springs kept the hot anions from pairing. So fast a quench leaves more disorder than a real glass has, and the composition may really crystallise or unmix. VASP then calculated the cells in r²SCAN+rVV10 at one k-point, without spin. A cell counts as relaxed if no force is over 0.15 eV/Å. A learned potential proposes how the ions follow a strain or a field, and directions in which it slides are pinned. That can leave one cell's modulus a fifth too high. The moduli are Voigt's averages, an upper bound. Neighbours are counted within 1.32 times the cation's usual distance to its three nearest anions, and their means are over the cations. The mean bond length averages each kind of bond's median. The formation energy is from the elements' crystals and molecules, whose runs had their own cutoff and k-meshes, with no correction. The electrons' responses are plain r²SCAN's. ε∞ is from our DFT code, by perturbation theory on a 3×3×3 mesh, with the cells as VASP had relaxed them. The ions' part of κ is VASP's, with Born charges from a finite field at one k-point. The spectrum is VASP's, of independent electrons on a 3×3×3 mesh, with the empty bands raised by HSE06's shift. Tauc's line is fitted where α is 30,000 to 200,000 per cm, and no gap is given where it ends well below the cells' lowest transitions. The index is at 633 nm, from our DFT code's ε∞, with that spectrum's dispersion.", "check_against_measurements": {"summary": "Against measurements on dense films and bulk glasses of oxides and oxynitrides, this method's mean error, and its root-mean-square error in a change, were: density 1% low and 5% (45 cases); Young's modulus 18% low and 21% (29 cases); index 1% high and 3% (34 cases); dielectric constant κ 3% low and 37% (76 cases); Tauc gap 13% low and 23% (31 cases, and 1 with no value). Over amorphous materials of all sorts, they were 1% high and 2% for 50 bond lengths, and 1% high and 13% for 53 coordination numbers. No formation energy or thermal conductivity was compared. Those cases had ε∞ from VASP's finite field at one k-point, so the index and κ with our DFT code's ε∞ haven't been compared with measurements.", "properties": {"density": {"bar": "met", "least_change_taken_as_resolved": "12%"}, "Young's modulus": {"bar": "missed, with an error in a change of 21% (23% among films), against a bar of 11% and 64% for predicting no change", "least_change_taken_as_resolved": "26%"}, "refractive index": {"bar": "missed, with an error in a change of 4.1% among films, against a bar of 3.5% and 19% for predicting no change", "least_change_taken_as_resolved": "7%"}, "dielectric constant κ": {"bar": "missed, with an error in a change of 37% (45% among films), against a bar of 15% and 90% for predicting no change", "least_change_taken_as_resolved": "57%"}, "mean bond length": {"bar": "missed, with an error in a change of 2.7% among films, against a bar of 2% and 22% for predicting no change", "least_change_taken_as_resolved": "4%"}, "mean coordination number": {"bar": "missed, with an error in a change of 13% (15% among films), against a bar of 10% and 69% for predicting no change", "least_change_taken_as_resolved": "17%"}}}, "atoms_in_the_cell": {"Ge": 6, "O": 64, "Sn": 21, "Zn": 10}, "density_g_per_cm3": 6.184, "youngs_modulus_gpa": 135.152, "mean_coordination": 5.405, "mean_bond_length_angstrom": 2.024, "formation_energy_ev_per_atom": -1.728, "static_dielectric_constant": 13.876, "refractive_index": 2.089, "tauc_gap_ev": 2.316, "bulk_modulus_gpa": 123.88, "shear_modulus_gpa": 51.265, "electronic_dielectric_constant": 4.159, "hse06_gap_between_levels_at_gamma_ev": 2.237, "failures": [], "structure_from_the_learned_potential": {"cubic_cell_side_angstrom": 10.754, "positions_angstrom": {"Ge": [[8.634, 7.583, 0.979], [5.254, 9.842, 7.815], [9.63, 5.493, 8.576], [6.637, 6.767, 3.389], [0.61, 9.04, 3.268], [9.253, 1.474, 9.011]], "O": [[0.279, 1.488, 8.567], [2.684, 4.645, 4.469], [6.929, 9.318, 7.846], [2.587, 1.884, 5.203], [9.598, 0.53, 10.724], [5.595, 2.778, 8.08], [10.023, 5.492, 10.258], [1.8, 9.063, 9.554], [0.997, 9.381, 1.535], [8.653, 2.1, 7.328], [7.688, 5.312, 3.441], [8.113, 0.194, 5.252], [1.723, 3.917, 10.397], [3.907, 2.41, 10.311], [9.296, 2.917, 10.097], [3.125, 2.183, 2.395], [3.499, 7.462, 4.669], [7.511, 0.892, 9.272], [5.466, 2.58, 5.463], [5.283, 0.387, 6.618], [4.862, 10.587, 9.326], [2.144, 6.515, 10.089], [8.183, 2.744, 4.712], [4.109, 8.584, 7.258], [7.33, 8.87, 0.449], [5.387, 7.336, 2.263], [10.473, 4.352, 7.581], [2.735, 0.756, 7.6], [6.396, 3.267, 0.178], [10.586, 3.25, 4.513], [1.857, 10.201, 3.901], [10.632, 0.841, 5.71], [7.332, 4.537, 6.29], [1.622, 0.745, 0.035], [0.981, 9.171, 6.588], [4.135, 5.013, 1.6], [10.078, 6.569, 1.764], [9.17, 3.842, 1.788], [0.923, 4.557, 2.443], [0.606, 7.515, 4.05], [8.081, 7.791, 2.762], [3.552, 9.735, 1.6], [8.604, 1.211, 2.418], [5.368, 5.615, 4.229], [9.721, 8.313, 10.552], [2.774, 3.429, 7.844], [6.308, 6.778, 7.384], [6.564, 7.846, 4.846], [9.839, 9.892, 3.496], [9.604, 7.028, 7.748], [9.536, 10.202, 8.506], [2.226, 6.931, 1.895], [1.575, 6.557, 6.96], [5.646, 0.755, 0.932], [7.491, 6.193, 0.633], [9.821, 5.603, 5.166], [5.931, 2.921, 2.831], [4.67, 8.125, 10.663], [6.398, 10.082, 3.05], [7.916, 4.972, 8.902], [0.599, 1.583, 2.682], [4.366, 5.272, 6.77], [5.018, 5.277, 9.57], [9.068, 8.487, 5.718]], "Sn": [[8.141, 4.328, 0.136], [0.957, 5.546, 0.665], [4.053, 2.12, 6.763], [4.885, 7.09, 6.014], [1.714, 0.17, 5.918], [5.75, 1.596, 9.788], [2.736, 8.209, 0.39], [7.923, 9.313, 4.135], [9.801, 5.125, 3.203], [2.179, 0.42, 1.941], [0.127, 9.967, 10.118], [6.507, 3.912, 4.47], [3.517, 6.102, 3.231], [9.618, 1.307, 4.055], [1.958, 2.167, 9.344], [1.732, 3.069, 3.686], [9.253, 3.704, 6.167], [4.63, 3.119, 1.342], [6.063, 4.833, 7.915], [0.003, 7.299, 5.965], [5.567, 9.432, 1.289]], "Zn": [[9.843, 2.034, 1.155], [7.866, 9.711, 9.558], [3.178, 4.887, 9.429], [7.867, 7.773, 7.126], [2.216, 8.192, 7.848], [2.47, 4.942, 6.461], [9.521, 10.252, 6.625], [6.991, 1.431, 6.365], [5.453, 6.367, 0.34], [6.754, 1.205, 2.483]]}}, "structure_relaxed_by_dft": {"cubic_cell_side_angstrom": 10.734, "positions_angstrom": {"Ge": [[8.618, 7.572, 0.98], [5.244, 9.818, 7.802], [9.613, 5.484, 8.564], [6.623, 6.758, 3.384], [0.595, 9.009, 3.243], [9.243, 1.464, 8.993]], "O": [[0.286, 1.495, 8.534], [2.688, 4.64, 4.461], [6.925, 9.303, 7.821], [2.584, 1.876, 5.183], [9.584, 0.519, 10.711], [5.582, 2.763, 8.066], [10.004, 5.469, 10.25], [1.813, 9.064, 9.528], [0.983, 9.363, 1.511], [8.639, 2.099, 7.31], [7.681, 5.309, 3.44], [8.083, 0.208, 5.237], [1.722, 3.908, 10.399], [3.894, 2.392, 10.293], [9.278, 2.907, 10.076], [3.123, 2.184, 2.385], [3.488, 7.468, 4.661], [7.497, 0.886, 9.242], [5.451, 2.584, 5.451], [5.262, 0.38, 6.597], [4.85, 10.559, 9.317], [2.126, 6.512, 10.055], [8.184, 2.764, 4.679], [4.098, 8.56, 7.245], [7.32, 8.853, 0.45], [5.366, 7.335, 2.26], [10.471, 4.34, 7.574], [2.733, 0.747, 7.582], [6.385, 3.261, 0.173], [10.59, 3.24, 4.526], [1.844, 10.174, 3.882], [10.613, 0.82, 5.689], [7.323, 4.533, 6.284], [1.618, 0.741, 0.038], [0.991, 9.142, 6.57], [4.11, 5.013, 1.592], [10.064, 6.574, 1.766], [9.169, 3.842, 1.796], [0.935, 4.566, 2.45], [0.603, 7.482, 4.037], [8.066, 7.783, 2.762], [3.544, 9.717, 1.596], [8.576, 1.212, 2.409], [5.353, 5.609, 4.216], [9.712, 8.28, 10.521], [2.762, 3.423, 7.83], [6.293, 6.766, 7.385], [6.54, 7.84, 4.844], [9.809, 9.873, 3.471], [9.591, 7.023, 7.737], [9.532, 10.181, 8.493], [2.222, 6.934, 1.884], [1.571, 6.536, 6.956], [5.645, 0.746, 0.933], [7.474, 6.177, 0.639], [9.812, 5.595, 5.169], [5.91, 2.929, 2.824], [4.67, 8.11, 10.628], [6.367, 10.056, 3.059], [7.9, 4.96, 8.891], [0.592, 1.584, 2.668], [4.356, 5.255, 6.758], [5.004, 5.256, 9.558], [9.053, 8.472, 5.7]], "Sn": [[8.132, 4.314, 0.145], [0.954, 5.539, 0.666], [4.04, 2.115, 6.744], [4.874, 7.074, 6.004], [1.714, 0.159, 5.902], [5.744, 1.586, 9.775], [2.741, 8.198, 0.374], [7.903, 9.298, 4.134], [9.79, 5.134, 3.205], [2.177, 0.422, 1.94], [0.128, 9.931, 10.115], [6.498, 3.909, 4.463], [3.504, 6.105, 3.225], [9.596, 1.307, 4.043], [1.952, 2.165, 9.338], [1.732, 3.068, 3.677], [9.246, 3.698, 6.157], [4.618, 3.126, 1.33], [6.049, 4.819, 7.905], [0.012, 7.296, 5.96], [5.556, 9.415, 1.29]], "Zn": [[9.837, 2.028, 1.154], [7.86, 9.686, 9.537], [3.163, 4.886, 9.399], [7.855, 7.744, 7.106], [2.22, 8.164, 7.844], [2.449, 4.921, 6.453], [9.481, 10.243, 6.618], [6.969, 1.428, 6.381], [5.456, 6.357, 0.33], [6.722, 1.203, 2.513]]}}, "run_times": ["r²SCAN response to a field in our DFT code, 4 runs (99 to 101 atoms): 27 to 38 s each on one H100."]}